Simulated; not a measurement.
{"formula": "BaPtBi2", "space_group": "Cmmm", "property": "orbital make-up of the electronic states", "method": {"name": "r²SCAN+rVV10, with Löwdin's projections of the states", "program": "our DFT code", "known_error": "In our tests on 61 crystals, our DFT code and VASP agreed within 0.05 eV on a centre and 1 point on a share nine times in ten, but another choice of orbitals often changes a share by 10 to 60% of itself, and typically moves a centre by 0.1 eV, or by 0.3 for an early metal's d and 0.7 for a metal's p."}, "notes": ["Our DFT code projects the states on free atoms' orbitals, made orthogonal by Löwdin's method, and our own script averages over energy, so counts and shares are approximate.", "A shell's centre is the mean energy of the middle 80% of its filled states, over all its element's atoms, and its marks are the means around their 10% and 90% points. Its count includes its share of the bonds, so a formally empty shell has one too.", "Energies are from the Fermi level, and states are counted down to −12 eV, or −17 for Ba 5p, Bi 6s and Bi 6p. A shell may have gaps between its marks, so its centre is a mean and needn't be a level. Weight in a distant band can pull a mark far out, and the centre too.", "Densities of states are of both spins, and are converged to about 5%, except beside narrow peaks and in dips. Those at the Fermi level are averaged over about 0.1 eV, so beside a steep edge they take in its tail.", "The rest of the states lies in shells that aren't named, such as most elements' outer s, or in no orbital, as between the atoms. Most metals' empty p shells aren't projected on, so their neighbours' counts and shares take in part of that weight.", "The empty d shell of Ba is projected on for the shares, and not for the counts.", "The d shell of Ba is wide enough to take in part of the neighbours' states, so its weight at the Fermi level can be too high.", "These states are calculated without spin–orbit coupling, which would split Ba 5p, Bi 6p and Pt 5d."], "values": {"filled_shells": {"Ba 5p": {"electrons_per_atom": 6.0, "centre_eV": -14.18, "lower_mark_eV": -14.4, "upper_mark_eV": -13.6}, "Pt 5d": {"electrons_per_atom": 9.2, "centre_eV": -3.42, "lower_mark_eV": -4.6, "upper_mark_eV": -2.2}, "Bi 6s": {"electrons_per_atom": 1.8, "centre_eV": -11.28, "lower_mark_eV": -12.5, "upper_mark_eV": -7.1}, "Bi 6p": {"electrons_per_atom": 3.6, "centre_eV": -3.03, "lower_mark_eV": -5.9, "upper_mark_eV": -0.9}}, "states_at_the_fermi_level_per_eV_per_atom": 0.14, "mean_states_per_eV_per_atom_in_ranges_from_the_fermi_level": {"−1.5 to 0 eV": 0.37, "−0.3 to 0 eV": 0.12, "0 to 0.3 eV": 0.16, "0 to 1.5 eV": 0.42}, "shares_at_the_fermi_level_percent": {"Bi 6p": 57, "Ba 5d": 20, "Pt 5d": 8, "Bi 6s": 5, "the rest": 9}, "states_at_the_fermi_level_per_eV_per_atom_of_its_element": {"Ba 5d": 0.12, "Pt 5d": 0.048, "Bi 6s": 0.014, "Bi 6p": 0.16}}, "structure": {"cell": {"a": 6.278, "b": 8.891, "c": 4.395}, "sites": [["Ba", "2a", 0, 0, 0], ["Pt", "2b", 0.5, 0, 0], ["Bi", "4j", 0, 0.3099, 0.5]], "relaxed_in": "r²SCAN+rVV10", "starting_structure": "a calculated one from the Alexandria database"}, "ground_state": {"method": "r²SCAN+rVV10", "program": "our DFT code", "energy_above_hull_meV_per_atom": 12, "magnetic_order": "none"}, "notes_on_the_results": {"notes": ["Within 1.5 eV of the Fermi level the density of states, per eV and atom and averaged over about 0.1 eV, is highest (0.72) at the upper end of that range. Within 1.5 eV of the Fermi level it is lowest (0.12) at −0.05 eV.", "The remaining notes are on the crystal's structure and ground state.", "The crystal lies 12 meV per atom above another structure of this formula, one built by analogy with a form of BaPtAs₂, in space group Cmcm."]}, "run_times": {"this_property": ["Our DFT code, r²SCAN+rVV10 single point with density of states, 2 runs (4 atoms, 392 k-points, 2,535-point k-mesh for the density of states): 10 to 12 s each on 16 vCPUs (AMD EPYC).", "Of these, the runs added for the analysis of the shells (methods run: r²SCAN+rVV10) used 3.2 vCPU-minutes.", "Of these, the runs added for the analysis of the Fermi level (methods run: r²SCAN+rVV10) used 2.7 vCPU-minutes.", "A calculation may also rest on runs that weren't added for it."]}}